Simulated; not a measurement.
{"material": "amorphous Al₈₀Ca₂₀ oxynitride with 5% N", "nominal_atomic_percent": {"Al": 33.81, "Ca": 8.45, "N": 2.89, "O": 54.85}, "how_its_cells_were_made": "The learned potential PET-MAD-S 1.6 cooled 6 melts of about 101 atoms (starting temperature 3200 to 3600 K) at 71 to 80 K/ps, with its pressure corrected to DFT's, to 45% of their starting temperature, and then to 300 K in a few ps. VASP, in r²SCAN+rVV10 without spin, then relaxed each glass's atoms and volume at 0 K. Springs kept the hot anions from pairing. So fast a quench leaves more disorder than a real glass has, and the composition may really crystallise or unmix.", "cells": 6, "density": {"method": "The volume that VASP's r²SCAN+rVV10 gave after the learned potential's quench.", "known_error": "It was 4% from the measured density (root mean square) in 45 oxide glasses and dense films.", "g_per_cm3": 3.02}, "thermal_conductivity": {"method": "Calculated by the harmonic theory of Allen and Feldman, in r²SCAN+rVV10 without spin, by our plane-wave PAW DFT code. That relaxed each cell's atoms again at its volume, to 0.003 eV/Å, and found its force constants by perturbation theory, at 500 eV and Γ. They were interpolated to 4×4×4 wavevectors, with the long-ranged forces of the Born charges. A mode's diffusivity sums its couplings to the others by the heat flux, and we gave that sum's delta function a Gaussian's standard deviation of 1.3 to 1.4 meV, which is four spacings of the lower half of the modes. The modes have Bose–Einstein statistics, and the structure is frozen at every temperature. Anharmonicity, the long free paths of sound waves, any electrons' heat and a film's interfaces are left out.", "known_error": "It usually reads low, and it failed its check on films. For about 55 bulk oxide glasses at room temperature, it gave a median 0.8 of the measured value, and 0.65 to 1.1 for eight in ten. About a quarter of those were measured as diffusivities, which we multiplied by our own heat capacities. For 19 oxide and nitride films the median was 0.8 too, but that range was 0.5 to 1.6, and it predicted the changes between one laboratory's films no better than assuming none. In–Zn and In–Ga–Zn oxides read 0.45 to 0.75, and no oxide of Hf or Zr could be checked. Other temperatures are nearly unchecked, and the cold values can be much lower still, as Si₃N₄'s was at 100 K.", "numerical_tests": "In tests on three to fourteen oxide cells each, other k-points, a higher cutoff or HSE06 moved the value at 300 K by under 2%. Twice the atoms moved Al₂O₃'s by 2%, and SiO₂'s by −1 ± 8%. VASP's force constants, with our own sum, agreed within 3% in two cells.", "at_300_k_w_per_m_k": 1.26, "its_standard_error_over_the_cells": 0.03, "by_cell_at_300_k_w_per_m_k": {"1": 1.21, "2": 1.28, "3": 1.24, "4": 1.27, "5": 1.19, "6": 1.38}, "thermal_diffusivity_at_300_k_mm2_per_s": 0.543, "by_temperature_w_per_m_k": {"100 K": 0.538, "150 K": 0.813, "200 K": 1.01, "250 K": 1.16, "300 K": 1.26, "400 K": 1.4, "500 K": 1.47, "600 K": 1.52}}, "minimum_thermal_conductivity": {"method": "Cahill and Pohl's formula, for comparison, with the speeds of sound from Voigt's averages of VASP's r²SCAN+rVV10 elastic constants. For those a learned potential proposed how the ions follow a strain.", "known_error": "For about 75 oxides and nitrides, the value at 300 K was a median 1.0 times the measured one, and 0.7 to 1.6 for eight in ten. Such cells' Young's moduli average about a fifth under the measured ones, so the speeds are probably a tenth low.", "longitudinal_and_transverse_speeds_km_per_s": [7.14, 3.94], "at_300_k_w_per_m_k": 1.3, "at_high_temperature_w_per_m_k": 1.6}, "thermodynamics": {"method": "Our harmonic sums over the same r²SCAN+rVV10 modes of our DFT code, at constant volume.", "known_error": "They weren't checked against measurements. They leave out anharmonicity, expansion, the glass transition and the configurational entropy.", "heat_capacity_j_per_g_k": {"100 K": 0.251, "150 K": 0.42, "200 K": 0.563, "250 K": 0.679, "300 K": 0.77, "400 K": 0.895, "500 K": 0.971, "600 K": 1.02}, "vibrational_entropy_at_300_k_j_per_k_and_mole_of_atoms": 14.9, "zero_point_energy_mev_per_atom": 85.7}, "vibrations": {"method": "Our sums over the same harmonic r²SCAN+rVV10 modes and Allen–Feldman diffusivities of our DFT code, with the cells pooled. A participation ratio is 1 where all atoms share a mode's energy equally.", "known_error": "They weren't checked against measurements. In four cells of various glasses, VASP's wavenumbers agreed within about 5 cm⁻¹ (root mean square). So small a cell describes the lowest band poorly, and overstates a localised mode's participation ratio.", "columns": ["per cent of the modes", "their mean diffusivity in mm²/s", "per cent of the conductivity at 300 K", "their mean participation ratio at Γ", "per cent of the infrared intensity at Γ, by the Born charges of every cell"], "by_wavenumber_per_cm": {"0 to 100": [3.6, 1.033, 10.2, 0.25, 1.0], "100 to 200": [13.3, 0.706, 24.6, 0.39, 3.4], "200 to 300": [15.6, 0.636, 24.2, 0.47, 6.1], "300 to 400": [14.7, 0.551, 17.8, 0.5, 10.0], "400 to 500": [11.9, 0.436, 9.9, 0.45, 10.6], "500 to 600": [9.6, 0.348, 5.3, 0.38, 11.0], "600 to 700": [9.9, 0.286, 3.7, 0.33, 17.7], "700 to 800": [9.1, 0.225, 2.1, 0.24, 21.3], "800 to 900": [8.2, 0.246, 1.6, 0.21, 13.9], "900 to 1000": [3.9, 0.219, 0.5, 0.12, 4.5], "1000 to 1100": [0.3, 0.065, 0.0, 0.03, 0.6]}}, "dielectric_response": {"method": "Perturbation theory in r²SCAN+rVV10 by our DFT code, on a shifted 2×2×2 mesh, with the ions' part from the harmonic modes at Γ. One soft mode can dominate that part in a cell, so these are medians over every cell.", "known_error": "These weren't themselves checked against measurements. In 356 oxide cells both constants were a median 2% above those of a method in VASP, whose static constant erred by about 25% against measured oxides. That one was 1.6 to 1.8 times too high for five of nine films with much La or Zr, and only 0.4 to 0.6 of the four highest measured constants, those of Nb₂O₅, SrTa₂O₆, LaLuO₃ and a bismuth borate.", "electronic_dielectric_constant": 2.89, "static_dielectric_constant": 10.1, "mean_born_charges_e": {"Al": 2.63, "Ca": 2.37, "N": -2.11, "O": -1.88}}, "run_times": ["r²SCAN+rVV10 relaxation, perturbation theory with a field and Allen–Feldman sums in our DFT code, 6 runs (97 to 104 atoms): 341 to 475 s each on 16 vCPUs (AMD EPYC)."]}